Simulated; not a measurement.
{"formula": "Tm3B5O12", "space_group": "Pmna", "property": "point defect", "of": {"defect": "interstitial Tm"}, "method": {"name": "HSE06 supercell at one k-point, with the atoms held where r²SCAN left them after a search in PBEsol, and corrected for its size, with the 4f electrons of Tm held in the core, as many as Tm³⁺ has", "program": "VASP 6.6.1, with our DFT code for the band gap and the permittivities, and pydefect 0.10.1 for the correction", "known_error": "This sort of defect wasn't checked systematically, but donors' levels deeper than 0.1 eV were 0.3 eV from measured ones on average, and anion vacancies' 0.5 eV; any level at which the 4f shell of Tm gains or loses an electron is missing, and so is any charge that needs one."}, "notes": ["Charges from +3 to −3 were calculated, in a supercell of 160 atoms whose images lie 9.1 Å apart. There, at one mean-value k-point, away from Γ, VASP relaxed 14 defect structures with PBEsol, and then, with r²SCAN, the best at each charge that the defect held. A relaxation stops, often at its first step in the second functional, once it is predicted to gain under 4 meV more in the first or 8 meV in the second, and that gain is counted. One that runs out of steps may have up to 50 meV left. The size correction (after Kumagai and Oba) uses a static permittivity of 9.5 to 9.9 by axis.", "Each charge's spin was chosen in PBEsol, at a k-point that splits degenerate levels, so a higher one may be the true one. Only its likeliest places were calculated, so a lower one may have been missed. Only the nearest neighbours are listed, so longer bonds may be left out.", "The remaining notes are on the crystal's structure and ground state.", "The measured crystal that matches it was made under high pressure, and may be only metastable at normal pressure.", "Tm is calculated as trivalent, with its 4f electrons held in the core, so their moment and levels are left out. Its PAW file is pslibrary's, regenerated with an added f projector that was set by agreement with VASP.", "The gap in r²SCAN is usually too narrow, but the 4f levels that are left out, above all Pr's and Tb's, can really lie inside a wide gap, and make the real one narrower still."], "caution": "Some of these results are doubtful; see the notes after them.", "structure": {"cell": {"a": 12.738, "b": 4.569, "c": 12.42}, "sites": [["Tm", "4e", 0.1323, 0, 0], ["Tm", "8i", 0.1354, -0.0019, 0.3065], ["B", "4f", 0.3384, 0.5, 0], ["B", "4h", 0, 0.4567, 0.6263], ["B", "4h", 0, 0.4626, 0.8506], ["B", "8i", 0.2019, 0.4678, 0.1509], ["O", "4g", 0.25, 0.3402, 0.25], ["O", "4h", 0, 0.2417, 0.9301], ["O", "4h", 0, 0.2399, 0.3602], ["O", "4h", 0, 0.3034, 0.7386], ["O", "8i", 0.095, 0.3392, 0.1452], ["O", "8i", 0.0959, 0.3346, 0.5743], ["O", "8i", 0.2042, 0.2212, 0.8483], ["O", "8i", 0.2332, 0.3085, 0.4356]], "relaxed_in": "r²SCAN", "starting_structure": "a measured one from the Crystallography Open Database"}, "values": {"host_band_gap_eV": 7.17, "stable_charges": [3, 2, 1, 0, -1], "transition_levels": [{"charges": "+3/+2", "above_valence_band_eV": 4.76, "below_conduction_band_eV": 2.41}, {"charges": "+2/+1", "above_valence_band_eV": 5.55, "below_conduction_band_eV": 1.62}, {"charges": "+1/0", "above_valence_band_eV": 5.87, "below_conduction_band_eV": 1.3}, {"charges": "0/-1", "above_valence_band_eV": 6.58, "below_conduction_band_eV": 0.59}]}, "ground_state": {"method": "r²SCAN", "program": "our DFT code", "energy_above_hull_meV_per_atom": 5, "magnetic_order_without_4f_moments": "none"}, "notes_on_the_results": {"notes": ["VASP then ran HSE06 on six of the defect's structures and on the perfect cell, with the atoms held. Those are the states that were stable in r²SCAN or might become so, and the hybrid hasn't tested any other charge. The valence-band top is the perfect cell's highest level, moved by r²SCAN's step from its k-point to the true top, and the gap of 7.2 eV is HSE06's by our DFT code. The 4f electrons of Tm are held in the core, so any band edge, level or trapping that they would bring is left out.", "As the Fermi level rises through the gap, the defect's charge goes from +3 to +2, then +1, then 0, then −1. (+3/+2) lies 4.76 eV above the valence-band top and 2.41 eV below the conduction-band bottom. (+2/+1) lies 5.55 eV above the valence-band top and 1.62 eV below the conduction-band bottom. (+1/0) lies 5.87 eV above the valence-band top and 1.30 eV below the conduction-band bottom. (0/−1) lies 6.58 eV above the valence-band top and 0.59 eV below the conduction-band bottom.", "Counting from the valence-band top, the study from r²SCAN's energies, in the same gap, has (+3/+2) at 4.75 eV; (+2/+1) at 5.56 eV; (+1/0) at 5.85 eV; (0/−1) at 6.49 eV.", "At a charge of +3, it has 6 O at 2.10 to 2.18 Å. At a charge of +2, with one unpaired electron and 61% of the atoms' spin on one Tm, it has 6 O at 2.15 to 2.23 Å. At a charge of +1, with two unpaired electrons and 54% of the atoms' spin on one Tm, it has 6 O at 2.19 to 2.26 Å. At a charge of 0, with three unpaired electrons and 50% of the atoms' spin on one Tm, it has 6 O at 2.23 to 2.28 Å. At a charge of −1, with two unpaired electrons and 51% of the atoms' spin on one Tm, it has 6 O at 2.25 to 2.30 Å.", "HSE06 often makes so wide a gap too narrow, by a few tenths of an eV or, in the widest, by over 2 eV, so levels may lie further from one edge or both than is given, and one just inside the true gap may be missed."]}, "run_times": {"this_property": ["Our DFT code, r²SCAN single point (80 atoms, 12 k-points): 53 s on 16 vCPUs (Intel Xeon).", "Our DFT code, HSE06 single point with band energies (80 atoms, 8 k-points, bands at 2 k-points): 10 min on 32 vCPUs (Intel Xeon).", "Our DFT code, r²SCAN single point with band energies (80 atoms, 32 k-points, bands at 4 k-points): 40 s on 16 vCPUs (Intel Xeon).", "Our DFT code, r²SCAN DFPT Γ-point phonons, permittivity and Born charges with their ground state (80 atoms, 12 k-points): 76 min on 16 vCPUs (Intel Xeon).", "pydefect, finite-size charge corrections, 24 runs: 2 to 4 s each on 4 vCPUs, summing to 77 s.", "Its runs, timed or not, include those on the perfect crystal, and the semilocal search for the defect's structures."]}}